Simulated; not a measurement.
{"formula": "Cu2Al2TeS3", "space_group": "C2", "property": "electronic permittivity and Born charges", "method": {"name": "HSE06 perturbation theory, with the ions held, on the structure from r²SCAN", "program": "dft", "known_error": "In our tests of HSE06 on 19 crystals without moments, the electronic permittivity was typically 2% from the measured one, and at worst 35% too low."}, "notes": ["Those differ slightly, which adds to the error of any difference between the runs, and can by itself fail a check.", "The indices and the reflectance, at normal incidence, hold well below the gap and above the vibrations, and the polarisability is by Clausius and Mossotti's relation. A single permittivity is a mean over directions, and the single index and the reflectance follow from the mean electronic permittivity. The principal indices are listed lowest first, and the birefringence is their spread.", "Tensors have x along a and y in the plane of a and b, and a Born tensor is that of the atom at its site's listed position, with a row for each direction of the field. An element's sites are numbered in the structure's order.", "The structure's stability wasn't tested in HSE06.", "The values leave out spin–orbit coupling.", "The remaining notes are on the crystal's structure and ground state.", "r²SCAN puts Cu's and Ag's filled d levels too high, so such a compound's gap is typically 0.6 to 1.1 eV too narrow, and can close."], "structure": {"cell": {"a": 12.073, "b": 5.477, "c": 5.485, "beta": 116.09}, "sites": [["Cu", "4c", 0.1373, 0, 0.8612], ["Al", "4c", 0.1321, 0.5441, 0.4006], ["Te", "2a", 0, 0.2658, 0], ["S", "2b", 0, 0.7727, 0.5], ["S", "4c", 0.25, 0.2785, 0.7402]], "relaxed_in": "r²SCAN", "starting_structure": "a calculated one from the Open Quantum Materials Database"}, "values": {"electronic_permittivity": 6.16, "refractive_index": 2.48, "principal_refractive_indices": [2.474, 2.479, 2.49], "birefringence": 0.016, "reflectance_below_the_gap": 0.181, "electronic_polarisability_Å3_per_formula_unit": 24.6, "electronic_permittivity_tensor": [[6.13, 0, 0.03], [0, 6.15, 0], [0.03, 0, 6.19]], "born_charges_e": [{"site": "Cu", "mean": 0.76, "tensor": [[0.73, -0.04, -0.02], [0.03, 0.79, -0.09], [0.01, -0.02, 0.76]]}, {"site": "Al", "mean": 2.65, "tensor": [[2.69, -0.01, 0.06], [0.05, 2.63, -0.03], [0.05, 0.12, 2.64]]}, {"site": "Te", "mean": -1.21, "tensor": [[-0.92, 0, -0.25], [0, -1.08, 0], [-0.29, 0, -1.61]]}, {"site": "S1", "mean": -1.89, "tensor": [[-2.46, 0, 0.32], [0, -1.76, 0], [0.35, 0, -1.45]]}, {"site": "S2", "mean": -1.86, "tensor": [[-1.73, 0.49, -0.07], [0.55, -1.99, 0.2], [-0.09, 0.3, -1.87]]}]}, "ground_state": {"method": "r²SCAN", "program": "dft", "energy_above_hull_meV_per_atom": 46, "magnetic_order": "none"}, "run_times": {"this_property": ["HSE06 single point (8 atoms, 32 k-points): 12 s on 16 vCPUs (AMD EPYC).", "HSE06 DFPT permittivity and Born charges with their ground state (8 atoms, 32 k-points): 7.6 min on 16 vCPUs (AMD EPYC).", "HSE06 DFPT permittivity and Born charges with their ground state (8 atoms, 5×5×5 k-mesh, 6×6×6 k-mesh for the field's response in a reduced basis, 800-point k-mesh for the sum of the electric susceptibility, 3×3×3 k-mesh for the exact exchange in that response): 19 min on 32 vCPUs (AMD EPYC).", "r²SCAN DFPT permittivity and Born charges with their ground state (8 atoms, 32 k-points): 98 s on 4 vCPUs (AMD EPYC).", "r²SCAN DFPT permittivity and Born charges with their ground state (8 atoms, 96 k-points, further k-points of its own for the field's response): 50 s on 16 vCPUs (AMD EPYC).", "Together these used 13 vCPU-hours."]}}